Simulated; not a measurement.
{"formula": "NdOF", "space_group": "Pnma", "property": "effective masses", "method": {"name": "r²SCAN without spin–orbit coupling or phonons, as the bare bands' conductivity masses, averaged over each edge's carriers at 300 K", "program": "Our DFT code and BoltzTraP2 26.3.1", "known_error": "We have no test with 4f electrons in the core, and in our tests against HSE06 with spin–orbit coupling, r²SCAN's mean masses were 8% off for the electrons of 12 semiconductors and 13% off for the holes of nine, which were mostly too light."}, "notes": ["A carrier's mass is the harmonic mean over directions.", "The distance to the next band is the least at one k-point, among the states within 0.1 eV of the edge.", "Real 4f levels, which are left out, can lie within the gap, and then take the place of a band edge.", "Coordinates of k are in the reciprocal axes of the conventional cell.", "The remaining notes are on the crystal's structure and ground state.", "Nd is calculated as trivalent, with its 4f electrons held in the core, so their moment and levels are left out. Its PAW file is pslibrary's, regenerated with an added f projector that was set by agreement with VASP.", "The gap in r²SCAN is usually too narrow, but the 4f levels that are left out, above all Pr's and Tb's, can really lie inside a wide gap, and make the real one narrower still."], "values": {"electron_mass_mₑ": 1.6, "electron_masses_by_direction_mₑ": {"along a": 1.1, "along c": 1.7, "along b": 2.6}, "electron_density_of_states_mass_mₑ": 2.5, "effective_density_of_conduction_states_at_300_K_per_cm3": 9.8e+19, "conduction_bottom_at": "near k = (0, 0.21, 0)", "distance_to_the_next_conduction_band_eV": 0.07, "hole_mass_mₑ": 1.7, "hole_masses_by_direction_mₑ": {"along b": 1.3, "along c": 1.3, "along a": 3.8}, "hole_density_of_states_mass_mₑ": 2.8, "effective_density_of_valence_states_at_300_K_per_cm3": 1.2e+20, "valence_top_at": "near k = (0, 0.38, 0)", "distance_to_the_next_valence_band_eV": 0.05}, "structure": {"cell": {"a": 6.26, "b": 3.821, "c": 6.973}, "sites": [["Nd", "4c", 0.2237, 0.25, 0.1005], ["O", "4c", 0.3498, 0.25, 0.4196], ["F", "4c", 0.4783, 0.25, 0.8363]], "relaxed_in": "r²SCAN", "starting_structure": "a calculated one from the Open Quantum Materials Database"}, "ground_state": {"method": "r²SCAN", "program": "our DFT code", "energy_above_hull_meV_per_atom": 31, "magnetic_order_without_4f_moments": "none"}, "notes_on_the_results": {"notes": ["The remaining notes are on the crystal's structure and ground state.", "The crystal lies 31 meV per atom above another structure of this formula, a measured one (COD 1531113) in space group R-3m."]}, "run_times": {"this_property": ["Our DFT code, r²SCAN single point with band energies, 3 runs (12 atoms, 54 k-points): from 7 s (bands at 2 k-points) to 15 s (bands at 69 k-points) on 4 vCPUs (AMD EPYC), summing to 35 s.", "Our DFT code, r²SCAN single point with band energies, 4 runs (12 atoms, 54 k-points): from 5 s (bands at 251 k-points) to 12 s (bands at 320 k-points) on 16 vCPUs (AMD EPYC), summing to 31 s.", "BoltzTraP2, band interpolation and Boltzmann transport (12 atoms, 7 bands, 665 irreducible k-points): 28 s on 4 vCPUs (Intel Xeon).", "Together these used 12 vCPU-minutes."]}}